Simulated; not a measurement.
{"formula": "LiSrNiF6", "space_group": "P-31c", "property": "electronic permittivity and Born charges", "method": {"name": "HSE06 perturbation theory, with the ions held, on the structure from r²SCAN+U (U = 2.4 eV on Ni)", "program": "dft", "known_error": "In our tests of HSE06 on 15 magnetic insulators, beside four in which it gave no value or didn't finish, the electronic permittivity was typically 6% from the measured one, and no crystal's mean error was much over 10%, except in two compounds of Eu, whose values were 20 and 51% too high."}, "notes": ["The remaining notes are on the crystal's structure and ground state.", "In our tests on five chlorides and bromides, the gap in r²SCAN with a U was up to 1.5 eV too narrow. We have tested no fluoride, whose gap may be several eV too narrow.", "r²SCAN+U can choose the wrong magnetic order, or give one to a crystal that really has none."], "caution": "Some of these results are doubtful; see the notes after them.", "values": {"electronic_permittivity": null, "refractive_index": null, "principal_refractive_indices": null, "birefringence": null, "reflectance_below_the_gap": null, "electronic_polarisability_Å3_per_formula_unit": null, "electronic_permittivity_tensor": null, "born_charges_e": null}, "structure": {"cell": {"a": 5.15, "c": 10.383}, "sites": [["Li", "2c", "1/3", "2/3", 0.25], ["Sr", "2b", 0, 0, 0], ["Ni", "2d", "2/3", "1/3", 0.25], ["F", "12i", 0.0171, 0.3755, 0.6466]], "relaxed_in": "r²SCAN+U (U = 2.4 eV on Ni)", "starting_structure": "a calculated one from the Materials Project"}, "ground_state": {"method": "r²SCAN+U", "program": "dft", "energy_above_hull_meV_per_atom": 27, "magnetic_order": "antiferromagnetic", "kind_of_order_is_decided_in_this_method": false}, "notes_on_the_results": {"notes": ["No permittivity is given. In HSE06 this magnet came out with no gap, or almost none. Its states weren't searched in that functional, so that needn't be the lowest.", "The remaining notes are on the crystal's structure and ground state.", "Another structure of this formula, one from the Materials Project in space group Cc, which starts out like the crystal and relaxes to a lower minimum that is 2% smaller in volume, lies 12 meV per atom below the crystal.", "The magnetic order is undecided, since the lowest states are too close to rank with confidence.", "The gap depends on the order: in r²SCAN+U and on the same k-points, another state, with a net moment of 3.0 μB per formula unit, has a gap that is 0.07 eV narrower."]}, "run_times": {"this_property": ["HSE06 single point (18 atoms, 32 k-points, spin-polarised): 4.3 min on 16 vCPUs (AMD EPYC)."]}}